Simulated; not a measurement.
{"formula": "Ag2NpO2(PO4)2", "space_group": "C2/m", "property": "refractive index and optical absorption", "method": {"name": "r²SCAN by independent particles, moved to HSE06's gap, without excitons, local fields, phonons or spin–orbit coupling", "program": "dft", "known_error": "We have no test on magnets, and in our tests on 54 other crystals with direct gaps over 1.2 eV, it missed the refractive index measured below the gap by 3% on average."}, "notes": ["Spin–orbit coupling, which is left out, splits a partly filled f shell, and may change the gap and this spectrum markedly.", "The onsets share the error of HSE06's gap. We have no test on such magnets, and in our tests on four magnetic dioxides of actinides HSE06 missed the measured gap by 0.3 eV on average.", "Coordinates of k are in the reciprocal axes of the conventional cell.", "The remaining notes are on the crystal's structure and ground state.", "A partly filled 5f shell has several states in r²SCAN, and a calculation can end in one that is up to 0.1 eV per atom above the lowest, with another gap and another ranking of the magnetic orders.", "The ground state's moments on neptunium are the spins alone, without the orbital moments that spin–orbit coupling brings. The real moments on neptunium, and their order, may be quite different, or they may vanish.", "r²SCAN puts the filled 5f levels of neptunium too high and the empty ones too low, so the real gap may be much wider than r²SCAN's, as it was by 1.5 to 2 eV in our tests of three dioxides.", "With spin–orbit coupling a gap in r²SCAN is usually too narrow, so it needn't be nearer the real one than the gap without.", "r²SCAN can choose the wrong magnetic order, or give one to a crystal that really has none."], "caution": "Some of these results are doubtful; see the notes after them.", "structure": {"cell": {"a": 14.153, "b": 6.015, "c": 5.067, "beta": 100.51}, "sites": [["Ag", "4e", 0.25, 0.25, 0], ["Np", "2c", 0, 0, 0.5], ["P", "4i", 0.3598, 0, 0.5681], ["O", "4i", 0.08, 0, 0.8115], ["O", "4i", 0.2687, 0, 0.7035], ["O", "4i", 0.3238, 0, 0.2576], ["O", "8j", 0.0844, 0.2871, 0.3552]], "relaxed_in": "r²SCAN", "starting_structure": "a guess, made by putting other elements into another crystal's structure, and relaxing or resizing it with learned potentials"}, "values": {"refractive_index_at_long_wavelengths": 1.97, "electronic_permittivity": 3.88, "refractive_index_at_589_nm": 2.08, "refractive_index_at_589_nm_by_polarisation": {"at 11° from a": 1.89, "along b": 2.14, "at 22° from c": 2.2}, "birefringence_at_long_wavelengths": 0.253, "birefringence_at_589_nm": 0.304, "abbe_number": null, "onset_of_direct_absorption_at_1_per_μm_eV": 2.41, "onset_above_band_gap_eV": 0.61, "onset_of_direct_absorption_at_10_per_μm_eV": 3.46, "direct_absorption_at_589_nm_per_μm": 0, "efficiency_of_an_ideal_solar_cell_0.5_μm_thick_by_direct_absorption_percent": 4.2}, "ground_state": {"method": "r²SCAN", "program": "dft", "energy_above_hull_meV_per_atom": 0, "magnetic_order": "ferrimagnetic", "kind_of_order_is_decided_in_this_method": false}, "notes_on_the_results": {"notes": ["Every transition is moved up by 2.02 eV, which makes the least direct gap 2.39 eV, as in HSE06. The band gap in HSE06 is 1.80 eV, and without a phonon or the flip of a spin nothing is absorbed between the two.", "The transition across r²SCAN's least direct gap, at a point near k = (1, 0.38, −0.49), is forbidden or nearly so: its Kane energy 2|p|²/m is under 0.01 eV. No transition at that point up to 3.0 eV higher has a mean Kane energy of 1 eV.", "Some polarisation reaches 1 per μm at 2.39 eV, but from 2.64 to 3.29 eV none does, and only at 3.33 eV do they all. The first polarisation lies at 3° from a and the last along b, 90° apart. In between, the strongest absorption falls back to 0.00 per μm, at 3.12 eV.", "Up to 9 eV, the mean ε₂, smoothed by 0.1 eV, has peaks of 5.6 at 3.8 eV and 2.2 at 5.3 eV.", "The mean index rises by 0.0896 from 656 to 486 nm, for an Abbe number of 12.1, which doesn't count, since the crystal absorbs at or near those wavelengths.", "Sunlight (AM1.5G) offers 19.5 mA/cm² above the band gap of 1.80 eV, of which a film 500 nm thick on a mirror, with no reflection at its front, absorbs 3.1 by direct transitions. With only the radiative loss of a perfect absorber with that gap, a film's efficiency would be 4.2%. That is as uncertain as the absorption near the edge.", "The shift exceeds the gap that it corrects, so the strength of the absorption near the edge is uncertain. Where that absorption is strong, the index is uncertain too, even at long wavelengths. In a magnet one shift for all transitions is crude, and those within an ion's own shell, which colour many such crystals, are missing. Local fields, which are strong in a molecule or a molecular ion, would lower the index most along its bonds, and can halve the birefringence. With Np, spin–orbit coupling could lower the edge by anything from almost nothing to about 1.2 eV, and no value from this spectrum is corrected for that. If p, d or f levels of Np form a band edge, spin–orbit coupling mixes them, which can brighten a weak or forbidden transition, though not one that parity forbids, and can shrink the spread between polarisations. r²SCAN misplaces the f levels of Np, so the transitions from or to them are unreliable.", "A weaker band lies below the main absorption, and the onset at 1 per μm may be either's.", "The remaining notes are on the crystal's structure and ground state.", "The crystal's relaxation moved far from the starting structure.", "The magnetic order is undecided, since the lowest states are too close to rank with confidence.", "The gap depends on the order: in r²SCAN and on the same k-points, another state, with opposed spins and no net moment, has a gap that is 0.09 eV wider."]}, "run_times": {"this_property": ["HSE06 single point with band energies, 2 runs (15 atoms, 48 k-points, bands at 8 k-points, spin-polarised): 6.6 to 8.6 min each on 16 vCPUs (Intel Xeon).", "PBEsol+U single point, 2 runs (15 atoms, 15 k-points, spin-polarised): 14 to 16 s each on 4 vCPUs (Intel Xeon).", "PBEsol+U search for the lowest filling of the orbitals (15 atoms, 15 k-points, spin-polarised, light settings): 59 s on 4 vCPUs (Intel Xeon).", "r²SCAN single point with independent-particle optics, 2 runs (15 atoms, 240 k-points, spin-polarised): 58 s (1 k-point for the optics, 30 empty bands) and 6.4 min (58 empty bands, k·p interpolation between the k-points) on 16 vCPUs.", "Together these used 6.1 vCPU-hours."]}}